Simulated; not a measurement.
{"material": "amorphous Ca₀.₉Mg₀.₁O₁ on 4H-SiC", "family": "amorphous insulators on GaN and silicon carbide", "design": {"channel": "4H-SiC", "host": "Ca", "guest": "Mg", "share": 0.1, "nitrogen": 0}, "what": "one periodic stack of amorphous Ca₀.₉Mg₀.₁O₁ and 4H-SiC(0001), with two interfaces", "formula": "Ca48Mg5C120H24O65Si120", "method": "Quenched from the melt with the learned potential PET-MAD, and partly relaxed in r²SCAN with the channel's inner planes held. The barriers use this stack's line-up, HSE06 edges for the channel, and dielectric-dependent PBE0 edges for the vibrating glass. The channel is two mirrored halves, whose backs are capped with hydrogen and face each other across a gap.", "check_against_measurements": {"summary": "Barriers for holes were compared with 18 photoemission values from three groups, mostly of simple oxides on GaN. A change of insulator within one group's values was 0.63 eV off, against 1.03 eV for predicting no change, but among the metal oxides alone it was hardly better than predicting no change. Barriers for electrons failed the same check (1.6 eV off, no better than no change), and oxynitrides, the interface's own dipole and the other properties are unchecked.", "properties": {"barrier for holes": {"bar": "missed, with an error in a change of 0.63 eV, where 0.5 was allowed and predicting no change gives 1.03", "least_change_taken_as_resolved": "0.65 eV"}}, "failed": {"barrier for electrons": "an error in a change of 1.63 eV, against a bar of 0.50 and 1.60 for predicting no change"}}, "known_limit": "Against 12 measured cases on GaN and SiC, ten of this method's conduction edges were within about 0.8 eV, as often high as low. MgO's was about 3 eV too low, and that of an oxide of Al and Ti 1.5 eV too high. So a change in the barrier for electrons between insulators was no better than predicting none.", "caveats": ["By our own rule, a cell is partly crystallised if its cations' strongest Bragg peak is over half a perfect crystal's. Glassy ones have 0.15 to 0.4 of it, and some lie between.", "The hybrid's gaps of these glasses can miss those of real films by about 2 eV either way. Silica's is 9.9 eV against a measured 8.9 (Afanas'ev and Stesmans, 2000), and MgO's barriers on GaN are 2.3 eV for holes and 0.1 for electrons, against a measured 1.2 and 2.8 (Supardan and colleagues, 2019)."], "quench_ps": 13.8, "partly_crystallised": false, "strongest_bragg_peak_of_the_cations": 0.475, "barriers_ev": {"electrons": null, "holes": null}, "r2scan_gap_at_one_k_point_ev": 0.02, "largest_force_left_ev_angstrom": 0.019, "structure_from_learned_potential": {"lattice_angstrom": [[9.228, 5.328, 0.0], [-9.228, 5.328, 0.0], [0.0, 0.0, 58.034]], "sites_fractional": [["Si", 0.9993, 0.504, 0.4733], ["Si", 0.174, 0.8444, 0.4724], ["Si", 0.9946, 0.9976, 0.4725], ["Si", 0.1709, 0.3316, 0.4736], ["Si", 0.3258, 0.662, 0.473], ["Si", 0.335, 0.1728, 0.4728], ["Si", 0.5078, 0.5112, 0.4726], ["Si", 0.6665, 0.8374, 0.4726], ["Si", 0.5009, 0.9992, 0.4722], ["Si", 0.6629, 0.3342, 0.4716], ["Si", 0.8392, 0.668, 0.4731], ["Si", 0.8374, 0.1731, 0.4719], ["C", 0.1651, 0.6708, 0.4617], ["C", 0.3396, 0.0078, 0.4612], ["C", 0.1648, 0.1645, 0.4617], ["C", 0.3346, 0.5004, 0.4618], ["C", 0.4963, 0.8306, 0.4618], ["C", 0.4998, 0.339, 0.4613], ["C", 0.6745, 0.6743, 0.4615], ["C", 0.8321, 0.0035, 0.4612], ["C", 0.6671, 0.1677, 0.4613], ["C", 0.8323, 0.4997, 0.4614], ["C", 0.0024, 0.8353, 0.4616], ["C", 0.0056, 0.3387, 0.4621], ["Si", 0.1662, 0.6673, 0.4293], ["Si", 0.3345, 0.0015, 0.4289], ["Si", 0.1662, 0.1663, 0.4292], ["Si", 0.3333, 0.4998, 0.4293], ["Si", 0.499, 0.8324, 0.4292], ["Si", 0.4996, 0.3343, 0.429], ["Si", 0.6683, 0.6681, 0.4291], ["Si", 0.833, 0.0004, 0.4289], ["Si", 0.6665, 0.1666, 0.4289], ["Si", 0.8333, 0.5001, 0.429], ["Si", 0.0002, 0.8334, 0.4291], ["Si", 0.0015, 0.3346, 0.4294], ["C", 0.1667, 0.5, 0.4181], ["C", 0.3333, 0.8333, 0.4181], ["C", 0.1667, 1.0, 0.4181], ["C", 0.3333, 0.3333, 0.4181], ["C", 0.5, 0.6667, 0.4181], ["C", 0.5, 0.1667, 0.4181], ["C", 0.6667, 0.5, 0.4181], ["C", 0.8333, 0.8333, 0.4181], ["C", 0.6667, 1.0, 0.4181], ["C", 0.8333, 0.3333, 0.4181], ["C", 0.0, 0.6667, 0.4181], ["C", 0.0, 0.1667, 0.4181], ["Si", 0.1667, 0.5, 0.3854], ["Si", 0.3333, 0.8333, 0.3854], ["Si", 0.1667, 1.0, 0.3854], ["Si", 0.3333, 0.3333, 0.3854], ["Si", 0.5, 0.6667, 0.3854], ["Si", 0.5, 0.1667, 0.3854], ["Si", 0.6667, 0.5, 0.3854], ["Si", 0.8333, 0.8333, 0.3854], ["Si", 0.6667, 1.0, 0.3854], ["Si", 0.8333, 0.3333, 0.3854], ["Si", 0.0, 0.6667, 0.3854], ["Si", 0.0, 0.1667, 0.3854], ["C", 0.1667, 0.6667, 0.3746], ["C", 0.3333, 0.0, 0.3746], ["C", 0.1667, 0.1667, 0.3746], ["C", 0.3333, 0.5, 0.3746], ["C", 0.5, 0.8333, 0.3746], ["C", 0.5, 0.3333, 0.3746], ["C", 0.6667, 0.6667, 0.3746], ["C", 0.8333, 0.0, 0.3746], ["C", 0.6667, 0.1667, 0.3746], ["C", 0.8333, 0.5, 0.3746], ["C", 0.0, 0.8333, 0.3746], ["C", 0.0, 0.3333, 0.3746], ["Si", 0.1667, 0.6667, 0.342], ["Si", 0.3333, 0.0, 0.342], ["Si", 0.1667, 0.1667, 0.342], ["Si", 0.3333, 0.5, 0.342], ["Si", 0.5, 0.8333, 0.342], ["Si", 0.5, 0.3333, 0.342], ["Si", 0.6667, 0.6667, 0.342], ["Si", 0.8333, 0.0, 0.342], ["Si", 0.6667, 0.1667, 0.342], ["Si", 0.8333, 0.5, 0.342], ["Si", 0.0, 0.8333, 0.342], ["Si", 0.0, 0.3333, 0.342], ["C", 1.0, 0.5, 0.3313], ["C", 0.1667, 0.8333, 0.3313], ["C", 0.0, 0.0, 0.3313], ["C", 0.1667, 0.3333, 0.3313], ["C", 0.3333, 0.6667, 0.3313], ["C", 0.3333, 0.1667, 0.3313], ["C", 0.5, 0.5, 0.3313], ["C", 0.6667, 0.8333, 0.3313], ["C", 0.5, 1.0, 0.3313], ["C", 0.6667, 0.3333, 0.3313], ["C", 0.8333, 0.6667, 0.3313], ["C", 0.8333, 0.1667, 0.3313], ["Si", 1.0, 0.5, 0.2987], ["Si", 0.1667, 0.8333, 0.2987], ["Si", 0.0, 0.0, 0.2987], ["Si", 0.1667, 0.3333, 0.2987], ["Si", 0.3333, 0.6667, 0.2987], ["Si", 0.3333, 0.1667, 0.2987], ["Si", 0.5, 0.5, 0.2987], ["Si", 0.6667, 0.8333, 0.2987], ["Si", 0.5, 1.0, 0.2987], ["Si", 0.6667, 0.3333, 0.2987], ["Si", 0.8333, 0.6667, 0.2987], ["Si", 0.8333, 0.1667, 0.2987], ["C", 0.1667, 0.6667, 0.2878], ["C", 0.3333, 0.0, 0.2878], ["C", 0.1667, 0.1667, 0.2878], ["C", 0.3333, 0.5, 0.2878], ["C", 0.5, 0.8333, 0.2878], ["C", 0.5, 0.3333, 0.2878], ["C", 0.6667, 0.6667, 0.2878], ["C", 0.8333, 0.0, 0.2878], ["C", 0.6667, 0.1667, 0.2878], ["C", 0.8333, 0.5, 0.2878], ["C", 0.0, 0.8333, 0.2878], ["C", 0.0, 0.3333, 0.2878], ["H", 0.1667, 0.6667, 0.2694], ["H", 0.3333, 0.0, 0.2694], ["H", 0.1667, 0.1667, 0.2694], ["H", 0.3333, 0.5, 0.2694], ["H", 0.5, 0.8333, 0.2694], ["H", 0.5, 0.3333, 0.2694], ["H", 0.6667, 0.6667, 0.2694], ["H", 0.8333, 0.0, 0.2694], ["H", 0.6667, 0.1667, 0.2694], ["H", 0.8333, 0.5, 0.2694], ["H", 0.0, 0.8333, 0.2694], ["H", 0.0, 0.3333, 0.2694], ["Si", 0.9994, 0.4998, 0.9988], ["Si", 0.1655, 0.8316, 0.0001], ["Si", 0.0017, 0.002, 0.0009], ["Si", 0.1693, 0.3315, 0.9999], ["Si", 0.3301, 0.6618, 0.9991], ["Si", 0.3356, 0.1652, 0.0011], ["Si", 0.5018, 0.4953, 0.9989], ["Si", 0.6644, 0.8304, 0.9986], ["Si", 0.4976, 0.9943, 0.9986], ["Si", 0.6642, 0.3286, 0.9998], ["Si", 0.8327, 0.6691, 0.0006], ["Si", 0.8352, 0.1674, 0.9975], ["C", 0.1653, 0.6643, 0.0106], ["C", 0.3334, 0.9965, 0.0111], ["C", 0.1681, 0.1662, 0.0116], ["C", 0.3353, 0.4986, 0.0105], ["C", 0.4979, 0.8294, 0.0101], ["C", 0.5015, 0.332, 0.0115], ["C", 0.6652, 0.6657, 0.0107], ["C", 0.8318, 0.9992, 0.0101], ["C", 0.6661, 0.1625, 0.0099], ["C", 0.8323, 0.499, 0.0103], ["C", 0.0004, 0.8339, 0.0114], ["C", 0.0006, 0.3334, 0.01], ["Si", 0.1665, 0.666, 0.0431], ["Si", 0.3337, 0.9992, 0.0432], ["Si", 0.1669, 0.1668, 0.0436], ["Si", 0.334, 0.5001, 0.0429], ["Si", 0.4996, 0.8327, 0.0427], ["Si", 0.5006, 0.3336, 0.0434], ["Si", 0.666, 0.6666, 0.043], ["Si", 0.8325, 1.0, 0.0428], ["Si", 0.6666, 0.1655, 0.0426], ["Si", 0.8332, 0.4996, 0.043], ["Si", 0.0001, 0.8335, 0.0435], ["Si", 0.9998, 0.3333, 0.0427], ["C", 0.1667, 0.5, 0.0541], ["C", 0.3333, 0.8333, 0.0541], ["C", 0.1667, 1.0, 0.0541], ["C", 0.3333, 0.3333, 0.0541], ["C", 0.5, 0.6667, 0.0541], ["C", 0.5, 0.1667, 0.0541], ["C", 0.6667, 0.5, 0.0541], ["C", 0.8333, 0.8333, 0.0541], ["C", 0.6667, 1.0, 0.0541], ["C", 0.8333, 0.3333, 0.0541], ["C", 0.0, 0.6667, 0.0541], ["C", 0.0, 0.1667, 0.0541], ["Si", 0.1667, 0.5, 0.0868], ["Si", 0.3333, 0.8333, 0.0868], ["Si", 0.1667, 1.0, 0.0868], ["Si", 0.3333, 0.3333, 0.0868], ["Si", 0.5, 0.6667, 0.0868], ["Si", 0.5, 0.1667, 0.0868], ["Si", 0.6667, 0.5, 0.0868], ["Si", 0.8333, 0.8333, 0.0868], ["Si", 0.6667, 1.0, 0.0868], ["Si", 0.8333, 0.3333, 0.0868], ["Si", 0.0, 0.6667, 0.0868], ["Si", 0.0, 0.1667, 0.0868], ["C", 0.1667, 0.6667, 0.0976], ["C", 0.3333, 0.0, 0.0976], ["C", 0.1667, 0.1667, 0.0976], ["C", 0.3333, 0.5, 0.0976], ["C", 0.5, 0.8333, 0.0976], ["C", 0.5, 0.3333, 0.0976], ["C", 0.6667, 0.6667, 0.0976], ["C", 0.8333, 0.0, 0.0976], ["C", 0.6667, 0.1667, 0.0976], ["C", 0.8333, 0.5, 0.0976], ["C", 0.0, 0.8333, 0.0976], ["C", 0.0, 0.3333, 0.0976], ["Si", 0.1667, 0.6667, 0.1302], ["Si", 0.3333, 0.0, 0.1302], ["Si", 0.1667, 0.1667, 0.1302], ["Si", 0.3333, 0.5, 0.1302], ["Si", 0.5, 0.8333, 0.1302], ["Si", 0.5, 0.3333, 0.1302], ["Si", 0.6667, 0.6667, 0.1302], ["Si", 0.8333, 0.0, 0.1302], ["Si", 0.6667, 0.1667, 0.1302], ["Si", 0.8333, 0.5, 0.1302], ["Si", 0.0, 0.8333, 0.1302], ["Si", 0.0, 0.3333, 0.1302], ["C", 1.0, 0.5, 0.1409], ["C", 0.1667, 0.8333, 0.1409], ["C", 0.0, 0.0, 0.1409], ["C", 0.1667, 0.3333, 0.1409], ["C", 0.3333, 0.6667, 0.1409], ["C", 0.3333, 0.1667, 0.1409], ["C", 0.5, 0.5, 0.1409], ["C", 0.6667, 0.8333, 0.1409], ["C", 0.5, 1.0, 0.1409], ["C", 0.6667, 0.3333, 0.1409], ["C", 0.8333, 0.6667, 0.1409], ["C", 0.8333, 0.1667, 0.1409], ["Si", 1.0, 0.5, 0.1735], ["Si", 0.1667, 0.8333, 0.1735], ["Si", 0.0, 0.0, 0.1735], ["Si", 0.1667, 0.3333, 0.1735], ["Si", 0.3333, 0.6667, 0.1735], ["Si", 0.3333, 0.1667, 0.1735], ["Si", 0.5, 0.5, 0.1735], ["Si", 0.6667, 0.8333, 0.1735], ["Si", 0.5, 1.0, 0.1735], ["Si", 0.6667, 0.3333, 0.1735], ["Si", 0.8333, 0.6667, 0.1735], ["Si", 0.8333, 0.1667, 0.1735], ["C", 0.1667, 0.6667, 0.1844], ["C", 0.3333, 0.0, 0.1844], ["C", 0.1667, 0.1667, 0.1844], ["C", 0.3333, 0.5, 0.1844], ["C", 0.5, 0.8333, 0.1844], ["C", 0.5, 0.3333, 0.1844], ["C", 0.6667, 0.6667, 0.1844], ["C", 0.8333, 0.0, 0.1844], ["C", 0.6667, 0.1667, 0.1844], ["C", 0.8333, 0.5, 0.1844], ["C", 0.0, 0.8333, 0.1844], ["C", 0.0, 0.3333, 0.1844], ["H", 0.1667, 0.6667, 0.2028], ["H", 0.3333, 0.0, 0.2028], ["H", 0.1667, 0.1667, 0.2028], ["H", 0.3333, 0.5, 0.2028], ["H", 0.5, 0.8333, 0.2028], ["H", 0.5, 0.3333, 0.2028], ["H", 0.6667, 0.6667, 0.2028], ["H", 0.8333, 0.0, 0.2028], ["H", 0.6667, 0.1667, 0.2028], ["H", 0.8333, 0.5, 0.2028], ["H", 0.0, 0.8333, 0.2028], ["H", 0.0, 0.3333, 0.2028], ["Ca", 0.5517, 0.6415, 0.574], ["O", 0.5243, 0.3004, 0.6515], ["Ca", 0.7904, 0.4456, 0.6639], ["Ca", 0.6727, 0.2037, 0.6201], ["Mg", 0.3751, 0.338, 0.6659], ["O", 0.2216, 0.6532, 0.6437], ["Ca", 0.1343, 0.1149, 0.5248], ["Ca", 0.9946, 0.5329, 0.6173], ["Ca", 0.7938, 0.4565, 0.5261], ["O", 0.6666, 0.8603, 0.5509], ["O", 0.2904, 0.0095, 0.9286], ["O", 0.2926, 0.097, 0.7496], ["O", 0.5084, 0.9976, 0.5009], ["O", 0.7695, 0.7401, 0.5969], ["Ca", 0.3708, 0.0408, 0.5246], ["O", 0.0086, 0.0049, 0.9727], ["Ca", 0.3532, 0.3066, 0.7654], ["O", 0.3298, 0.5233, 0.5505], ["O", 0.2953, 0.5719, 0.6936], ["O", 0.5093, 0.4905, 0.9712], ["O", 0.1964, 0.8751, 0.5], ["O", 0.3422, 0.2896, 0.6978], ["O", 0.3023, 0.6435, 0.5007], ["O", 0.139, 0.2169, 0.9149], ["O", 0.2805, 0.3415, 0.8553], ["O", 0.5246, 0.9582, 0.6443], ["Ca", 0.5582, 0.9824, 0.5717], ["O", 0.1164, 0.0955, 0.597], ["Ca", 0.176, 0.6724, 0.7135], ["O", 0.9925, 0.5087, 0.5014], ["O", 0.9715, 0.9845, 0.5003], ["Ca", 0.829, 0.0267, 0.5242], ["O", 0.3254, 0.3348, 0.8015], ["Ca", 0.4857, 0.6374, 0.9495], ["O", 0.8525, 0.6619, 0.5013], ["Ca", 0.8347, 0.9913, 0.9492], ["Ca", 0.8141, 0.5038, 0.9535], ["O", 0.9951, 0.5327, 0.551], ["Ca", 0.8915, 0.6514, 0.5733], ["Ca", 0.1315, 0.447, 0.9479], ["Ca", 0.1931, 0.1684, 0.9497], ["O", 0.8914, 0.3379, 0.6426], ["O", 0.2889, 0.6508, 0.8078], ["Ca", 0.7176, 0.709, 0.5234], ["O", 0.4846, 0.9827, 0.9704], ["Ca", 0.2734, 0.1742, 0.8278], ["O", 0.1113, 0.4216, 0.5962], ["O", 0.2124, 0.7324, 0.7508], ["O", 0.2244, 0.9714, 0.6409], ["Ca", 0.3185, 0.5288, 0.6183], ["O", 0.2905, 0.8878, 0.6903], ["O", 0.3059, 0.5715, 0.9219], ["Ca", 0.0912, 0.7596, 0.6629], ["Ca", 0.9971, 0.201, 0.6241], ["Ca", 0.9874, 0.8727, 0.6218], ["O", 0.6617, 0.324, 0.9717], ["Ca", 0.241, 0.9166, 0.7723], ["Mg", 0.3257, 0.4434, 0.7134], ["Ca", 0.3282, 0.8632, 0.6178], ["O", 0.649, 0.321, 0.4997], ["O", 0.9436, 0.8812, 0.9287], ["O", 0.8791, 0.9802, 0.6363], ["O", 0.4505, 0.0966, 0.597], ["O", 0.1551, 0.8262, 0.9721], ["Ca", 0.2076, 0.3036, 0.5732], ["Ca", 0.2523, 0.4009, 0.8925], ["Ca", 0.8877, 0.3026, 0.5707], ["O", 0.8697, 0.6286, 0.6388], ["O", 0.8366, 0.1829, 0.5001], ["Ca", 0.2713, 0.5946, 0.7698], ["O", 0.8432, 0.1693, 0.9697], ["Ca", 0.4625, 0.7863, 0.5245], ["O", 0.6622, 0.8449, 0.5007], ["Mg", 0.0027, 0.8414, 0.9574], ["O", 0.3258, 0.1917, 0.5516], ["Ca", 0.5546, 0.309, 0.5727], ["O", 0.7664, 0.4232, 0.597], ["O", 0.6562, 0.5232, 0.5494], ["O", 0.4732, 0.441, 0.6011], ["O", 0.2389, 0.3448, 0.6446], ["O", 0.4433, 0.7514, 0.5973], ["O", 0.5314, 0.5383, 0.5001], ["Ca", 0.334, 0.4906, 0.8258], ["Ca", 0.105, 0.4474, 0.6668], ["Ca", 0.6702, 0.8925, 0.621], ["O", 0.996, 0.504, 0.9704], ["Ca", 0.3304, 0.2003, 0.6195], ["O", 0.999, 0.8657, 0.5507], ["Ca", 0.4208, 0.0659, 0.6627], ["O", 0.3186, 0.6535, 0.9708], ["O", 0.0022, 0.1883, 0.5505], ["Ca", 0.1285, 0.4536, 0.5239], ["Ca", 0.4158, 0.3916, 0.5265], ["O", 0.6584, 0.826, 0.9704], ["O", 0.2536, 0.9691, 0.8107], ["Mg", 0.6687, 0.1701, 0.5132], ["O", 0.6682, 0.2014, 0.5464], ["Ca", 0.2494, 0.7928, 0.828], ["Ca", 0.304, 0.8224, 0.947], ["Ca", 0.2846, 0.0757, 0.7135], ["Ca", 0.8898, 0.9715, 0.5749], ["O", 0.3338, 0.8627, 0.5502], ["Ca", 0.4016, 0.7705, 0.6705], ["O", 0.3359, 0.1835, 0.501], ["Ca", 0.4882, 0.1559, 0.9498], ["O", 0.1783, 0.3198, 0.5018], ["O", 0.1767, 0.3268, 0.9721], ["O", 0.1104, 0.7522, 0.5953], ["O", 0.7674, 0.0962, 0.5962], ["O", 0.8402, 0.682, 0.9725], ["O", 0.3437, 0.1668, 0.9736], ["Ca", 0.2224, 0.6458, 0.5718], ["Mg", 0.6956, 0.5465, 0.6142], ["Ca", 0.2139, 0.9739, 0.574], ["Ca", 0.1214, 0.0015, 0.9055], ["Ca", 0.061, 0.7299, 0.5249], ["O", 0.3185, 0.4611, 0.7457], ["O", 0.9979, 0.5626, 0.6854]]}, "structure_after_r2scan": {"lattice_angstrom": [[9.228, 5.328, 0.0], [-9.228, 5.328, 0.0], [0.0, 0.0, 58.034]], "sites_fractional": [["Si", 0.9984, 0.5023, 0.4729], ["Si", 0.1725, 0.8425, 0.4721], ["Si", 0.993, 0.9951, 0.4723], ["Si", 0.1702, 0.3298, 0.4732], ["Si", 0.3243, 0.6601, 0.4727], ["Si", 0.3342, 0.1707, 0.4725], ["Si", 0.506, 0.5096, 0.4724], ["Si", 0.6654, 0.8357, 0.4722], ["Si", 0.4996, 0.9967, 0.4718], ["Si", 0.661, 0.3325, 0.4715], ["Si", 0.838, 0.666, 0.4727], ["Si", 0.837, 0.1722, 0.4718], ["C", 0.1641, 0.6695, 0.4617], ["C", 0.3384, 0.0058, 0.4612], ["C", 0.1636, 0.1623, 0.4617], ["C", 0.3334, 0.4989, 0.4618], ["C", 0.4951, 0.8286, 0.4617], ["C", 0.4985, 0.3377, 0.4614], ["C", 0.6732, 0.6725, 0.4615], ["C", 0.8313, 0.0024, 0.4612], ["C", 0.6661, 0.1664, 0.4614], ["C", 0.8308, 0.4975, 0.4614], ["C", 0.0011, 0.8334, 0.4615], ["C", 0.005, 0.3374, 0.4621], ["Si", 0.1661, 0.6672, 0.4291], ["Si", 0.3344, 0.0013, 0.4288], ["Si", 0.1661, 0.1658, 0.4291], ["Si", 0.3332, 0.4996, 0.4292], ["Si", 0.4988, 0.8321, 0.429], ["Si", 0.4995, 0.3343, 0.4289], ["Si", 0.6684, 0.668, 0.429], ["Si", 0.833, 0.0004, 0.4289], ["Si", 0.6665, 0.1664, 0.4289], ["Si", 0.833, 0.4998, 0.429], ["Si", 0.0001, 0.8332, 0.429], ["Si", 0.0015, 0.3344, 0.4293], ["C", 0.1667, 0.5, 0.4181], ["C", 0.3333, 0.8333, 0.4181], ["C", 0.1667, 1.0, 0.4181], ["C", 0.3333, 0.3333, 0.4181], ["C", 0.5, 0.6667, 0.4181], ["C", 0.5, 0.1667, 0.4181], ["C", 0.6667, 0.5, 0.4181], ["C", 0.8333, 0.8333, 0.4181], ["C", 0.6667, 1.0, 0.4181], ["C", 0.8333, 0.3333, 0.4181], ["C", 0.0, 0.6667, 0.4181], ["C", 0.0, 0.1667, 0.4181], ["Si", 0.1667, 0.5, 0.3854], ["Si", 0.3333, 0.8333, 0.3854], ["Si", 0.1667, 1.0, 0.3854], ["Si", 0.3333, 0.3333, 0.3854], ["Si", 0.5, 0.6667, 0.3854], ["Si", 0.5, 0.1667, 0.3854], ["Si", 0.6667, 0.5, 0.3854], ["Si", 0.8333, 0.8333, 0.3854], ["Si", 0.6667, 1.0, 0.3854], ["Si", 0.8333, 0.3333, 0.3854], ["Si", 0.0, 0.6667, 0.3854], ["Si", 0.0, 0.1667, 0.3854], ["C", 0.1667, 0.6667, 0.3746], ["C", 0.3333, 0.0, 0.3746], ["C", 0.1667, 0.1667, 0.3746], ["C", 0.3333, 0.5, 0.3746], ["C", 0.5, 0.8333, 0.3746], ["C", 0.5, 0.3333, 0.3746], ["C", 0.6667, 0.6667, 0.3746], ["C", 0.8333, 0.0, 0.3746], ["C", 0.6667, 0.1667, 0.3746], ["C", 0.8333, 0.5, 0.3746], ["C", 0.0, 0.8333, 0.3746], ["C", 0.0, 0.3333, 0.3746], ["Si", 0.1667, 0.6667, 0.342], ["Si", 0.3333, 0.0, 0.342], ["Si", 0.1667, 0.1667, 0.342], ["Si", 0.3333, 0.5, 0.342], ["Si", 0.5, 0.8333, 0.342], ["Si", 0.5, 0.3333, 0.342], ["Si", 0.6667, 0.6667, 0.342], ["Si", 0.8333, 0.0, 0.342], ["Si", 0.6667, 0.1667, 0.342], ["Si", 0.8333, 0.5, 0.342], ["Si", 0.0, 0.8333, 0.342], ["Si", 0.0, 0.3333, 0.342], ["C", 1.0, 0.5, 0.3313], ["C", 0.1667, 0.8333, 0.3313], ["C", 0.0, 0.0, 0.3313], ["C", 0.1667, 0.3333, 0.3313], ["C", 0.3333, 0.6667, 0.3313], ["C", 0.3333, 0.1667, 0.3313], ["C", 0.5, 0.5, 0.3313], ["C", 0.6667, 0.8333, 0.3313], ["C", 0.5, 1.0, 0.3313], ["C", 0.6667, 0.3333, 0.3313], ["C", 0.8333, 0.6667, 0.3313], ["C", 0.8333, 0.1667, 0.3313], ["Si", 1.0, 0.5, 0.2987], ["Si", 0.1667, 0.8333, 0.2987], ["Si", 0.0, 0.0, 0.2987], ["Si", 0.1667, 0.3333, 0.2987], ["Si", 0.3333, 0.6667, 0.2987], ["Si", 0.3333, 0.1667, 0.2987], ["Si", 0.5, 0.5, 0.2987], ["Si", 0.6667, 0.8333, 0.2987], ["Si", 0.5, 1.0, 0.2987], ["Si", 0.6667, 0.3333, 0.2987], ["Si", 0.8333, 0.6667, 0.2987], ["Si", 0.8333, 0.1667, 0.2987], ["C", 0.1667, 0.6667, 0.2878], ["C", 0.3333, 0.0, 0.2878], ["C", 0.1667, 0.1667, 0.2878], ["C", 0.3333, 0.5, 0.2878], ["C", 0.5, 0.8333, 0.2878], ["C", 0.5, 0.3333, 0.2878], ["C", 0.6667, 0.6667, 0.2878], ["C", 0.8333, 0.0, 0.2878], ["C", 0.6667, 0.1667, 0.2878], ["C", 0.8333, 0.5, 0.2878], ["C", 0.0, 0.8333, 0.2878], ["C", 0.0, 0.3333, 0.2878], ["H", 0.1667, 0.6667, 0.2694], ["H", 0.3333, 0.0, 0.2694], ["H", 0.1667, 0.1667, 0.2694], ["H", 0.3333, 0.5, 0.2694], ["H", 0.5, 0.8333, 0.2694], ["H", 0.5, 0.3333, 0.2694], ["H", 0.6667, 0.6667, 0.2694], ["H", 0.8333, 0.0, 0.2694], ["H", 0.6667, 0.1667, 0.2694], ["H", 0.8333, 0.5, 0.2694], ["H", 0.0, 0.8333, 0.2694], ["H", 0.0, 0.3333, 0.2694], ["Si", 0.001, 0.5003, 0.9993], ["Si", 0.1668, 0.8322, 0.9997], ["Si", 0.0009, 0.0028, 0.0013], ["Si", 0.1678, 0.3318, 0.0001], ["Si", 0.3328, 0.6636, 0.9996], ["Si", 0.3343, 0.1646, 0.0006], ["Si", 0.5005, 0.495, 0.9989], ["Si", 0.6654, 0.8313, 0.999], ["Si", 0.499, 0.9961, 0.9989], ["Si", 0.6643, 0.3296, 0.9999], ["Si", 0.8324, 0.6689, 0.0001], ["Si", 0.8344, 0.1685, 0.9979], ["C", 0.1665, 0.6653, 0.0105], ["C", 0.333, 0.9967, 0.0109], ["C", 0.1678, 0.1665, 0.0115], ["C", 0.3342, 0.4982, 0.0106], ["C", 0.4989, 0.8304, 0.0104], ["C", 0.4998, 0.3308, 0.0112], ["C", 0.6648, 0.6647, 0.0105], ["C", 0.8311, 0.9995, 0.0104], ["C", 0.6657, 0.1633, 0.0102], ["C", 0.8325, 0.4994, 0.0101], ["C", 0.0001, 0.8333, 0.011], ["C", 0.9996, 0.333, 0.0103], ["Si", 0.167, 0.6666, 0.0431], ["Si", 0.3338, 0.9995, 0.0432], ["Si", 0.1674, 0.1672, 0.0436], ["Si", 0.3341, 0.5002, 0.043], ["Si", 0.5002, 0.8332, 0.0429], ["Si", 0.5004, 0.3335, 0.0433], ["Si", 0.6664, 0.6667, 0.043], ["Si", 0.8327, 0.0004, 0.0429], ["Si", 0.6668, 0.166, 0.0428], ["Si", 0.8334, 0.5001, 0.043], ["Si", 0.0004, 0.8336, 0.0434], ["Si", 1.0, 0.3335, 0.0428], ["C", 0.1667, 0.5, 0.0541], ["C", 0.3333, 0.8333, 0.0541], ["C", 0.1667, 1.0, 0.0541], ["C", 0.3333, 0.3333, 0.0541], ["C", 0.5, 0.6667, 0.0541], ["C", 0.5, 0.1667, 0.0541], ["C", 0.6667, 0.5, 0.0541], ["C", 0.8333, 0.8333, 0.0541], ["C", 0.6667, 1.0, 0.0541], ["C", 0.8333, 0.3333, 0.0541], ["C", 0.0, 0.6667, 0.0541], ["C", 0.0, 0.1667, 0.0541], ["Si", 0.1667, 0.5, 0.0868], ["Si", 0.3333, 0.8333, 0.0868], ["Si", 0.1667, 1.0, 0.0868], ["Si", 0.3333, 0.3333, 0.0868], ["Si", 0.5, 0.6667, 0.0868], ["Si", 0.5, 0.1667, 0.0868], ["Si", 0.6667, 0.5, 0.0868], ["Si", 0.8333, 0.8333, 0.0868], ["Si", 0.6667, 1.0, 0.0868], ["Si", 0.8333, 0.3333, 0.0868], ["Si", 0.0, 0.6667, 0.0868], ["Si", 0.0, 0.1667, 0.0868], ["C", 0.1667, 0.6667, 0.0976], ["C", 0.3333, 0.0, 0.0976], ["C", 0.1667, 0.1667, 0.0976], ["C", 0.3333, 0.5, 0.0976], ["C", 0.5, 0.8333, 0.0976], ["C", 0.5, 0.3333, 0.0976], ["C", 0.6667, 0.6667, 0.0976], ["C", 0.8333, 0.0, 0.0976], ["C", 0.6667, 0.1667, 0.0976], ["C", 0.8333, 0.5, 0.0976], ["C", 0.0, 0.8333, 0.0976], ["C", 0.0, 0.3333, 0.0976], ["Si", 0.1667, 0.6667, 0.1302], ["Si", 0.3333, 0.0, 0.1302], ["Si", 0.1667, 0.1667, 0.1302], ["Si", 0.3333, 0.5, 0.1302], ["Si", 0.5, 0.8333, 0.1302], ["Si", 0.5, 0.3333, 0.1302], ["Si", 0.6667, 0.6667, 0.1302], ["Si", 0.8333, 0.0, 0.1302], ["Si", 0.6667, 0.1667, 0.1302], ["Si", 0.8333, 0.5, 0.1302], ["Si", 0.0, 0.8333, 0.1302], ["Si", 0.0, 0.3333, 0.1302], ["C", 1.0, 0.5, 0.1409], ["C", 0.1667, 0.8333, 0.1409], ["C", 0.0, 0.0, 0.1409], ["C", 0.1667, 0.3333, 0.1409], ["C", 0.3333, 0.6667, 0.1409], ["C", 0.3333, 0.1667, 0.1409], ["C", 0.5, 0.5, 0.1409], ["C", 0.6667, 0.8333, 0.1409], ["C", 0.5, 1.0, 0.1409], ["C", 0.6667, 0.3333, 0.1409], ["C", 0.8333, 0.6667, 0.1409], ["C", 0.8333, 0.1667, 0.1409], ["Si", 1.0, 0.5, 0.1735], ["Si", 0.1667, 0.8333, 0.1735], ["Si", 0.0, 0.0, 0.1735], ["Si", 0.1667, 0.3333, 0.1735], ["Si", 0.3333, 0.6667, 0.1735], ["Si", 0.3333, 0.1667, 0.1735], ["Si", 0.5, 0.5, 0.1735], ["Si", 0.6667, 0.8333, 0.1735], ["Si", 0.5, 1.0, 0.1735], ["Si", 0.6667, 0.3333, 0.1735], ["Si", 0.8333, 0.6667, 0.1735], ["Si", 0.8333, 0.1667, 0.1735], ["C", 0.1667, 0.6667, 0.1844], ["C", 0.3333, 0.0, 0.1844], ["C", 0.1667, 0.1667, 0.1844], ["C", 0.3333, 0.5, 0.1844], ["C", 0.5, 0.8333, 0.1844], ["C", 0.5, 0.3333, 0.1844], ["C", 0.6667, 0.6667, 0.1844], ["C", 0.8333, 0.0, 0.1844], ["C", 0.6667, 0.1667, 0.1844], ["C", 0.8333, 0.5, 0.1844], ["C", 0.0, 0.8333, 0.1844], ["C", 0.0, 0.3333, 0.1844], ["H", 0.1667, 0.6667, 0.2028], ["H", 0.3333, 0.0, 0.2028], ["H", 0.1667, 0.1667, 0.2028], ["H", 0.3333, 0.5, 0.2028], ["H", 0.5, 0.8333, 0.2028], ["H", 0.5, 0.3333, 0.2028], ["H", 0.6667, 0.6667, 0.2028], ["H", 0.8333, 0.0, 0.2028], ["H", 0.6667, 0.1667, 0.2028], ["H", 0.8333, 0.5, 0.2028], ["H", 0.0, 0.8333, 0.2028], ["H", 0.0, 0.3333, 0.2028], ["Ca", 0.5478, 0.6305, 0.5733], ["O", 0.5117, 0.2838, 0.6532], ["Ca", 0.779, 0.4291, 0.6629], ["Ca", 0.6697, 0.1908, 0.6189], ["Mg", 0.3583, 0.3173, 0.6662], ["O", 0.2098, 0.6378, 0.6434], ["Ca", 0.1343, 0.1139, 0.5233], ["Ca", 0.9892, 0.5193, 0.6164], ["Ca", 0.7953, 0.4532, 0.525], ["O", 0.6634, 0.851, 0.5509], ["O", 0.3308, 0.0028, 0.9248], ["O", 0.2321, 0.0677, 0.7486], ["O", 0.506, 0.9925, 0.5008], ["O", 0.7665, 0.7295, 0.5966], ["Ca", 0.3658, 0.0315, 0.5239], ["O", 0.0046, 0.0067, 0.9732], ["Ca", 0.2595, 0.2636, 0.766], ["O", 0.3264, 0.5113, 0.5508], ["O", 0.2811, 0.5552, 0.6931], ["O", 0.5031, 0.4876, 0.9712], ["O", 0.1932, 0.8722, 0.4999], ["O", 0.3154, 0.2678, 0.6982], ["O", 0.3001, 0.6412, 0.5006], ["O", 0.2073, 0.2322, 0.9128], ["O", 0.2775, 0.3652, 0.8535], ["O", 0.5157, 0.9383, 0.6445], ["Ca", 0.5552, 0.9709, 0.571], ["O", 0.1124, 0.0836, 0.5971], ["Ca", 0.1585, 0.6538, 0.7128], ["O", 0.9918, 0.5065, 0.5012], ["O", 0.9686, 0.9793, 0.5002], ["Ca", 0.8256, 0.022, 0.5233], ["O", 0.253, 0.3432, 0.8004], ["Ca", 0.4971, 0.6428, 0.95], ["O", 0.8508, 0.6579, 0.5012], ["Ca", 0.8327, 0.9959, 0.9505], ["Ca", 0.8209, 0.4999, 0.954], ["O", 0.9932, 0.5227, 0.551], ["Ca", 0.8882, 0.6396, 0.5725], ["Ca", 0.154, 0.4729, 0.9498], ["Ca", 0.1861, 0.1723, 0.9501], ["O", 0.8832, 0.324, 0.6421], ["O", 0.2654, 0.678, 0.8062], ["Ca", 0.7131, 0.702, 0.5225], ["O", 0.4892, 0.9864, 0.9708], ["Ca", 0.247, 0.195, 0.8271], ["O", 0.1066, 0.4089, 0.596], ["O", 0.1843, 0.7168, 0.7501], ["O", 0.2182, 0.9567, 0.6406], ["Ca", 0.3132, 0.5147, 0.6176], ["O", 0.2758, 0.8713, 0.6902], ["O", 0.3206, 0.5831, 0.9217], ["Ca", 0.0803, 0.7423, 0.6618], ["Ca", 0.9915, 0.1854, 0.6229], ["Ca", 0.9829, 0.8613, 0.6209], ["O", 0.6621, 0.3258, 0.9718], ["Ca", 0.207, 0.8987, 0.7714], ["Mg", 0.2962, 0.4205, 0.7133], ["Ca", 0.3229, 0.8492, 0.6172], ["O", 0.6444, 0.3179, 0.4997], ["O", 0.9776, 0.9164, 0.9291], ["O", 0.8741, 0.9664, 0.6361], ["O", 0.4472, 0.0849, 0.5972], ["O", 0.1586, 0.828, 0.9715], ["Ca", 0.2038, 0.2914, 0.5724], ["Ca", 0.2832, 0.4202, 0.893], ["Ca", 0.8859, 0.2915, 0.5696], ["O", 0.862, 0.6139, 0.6383], ["O", 0.8369, 0.1831, 0.5002], ["Ca", 0.2365, 0.5795, 0.7702], ["O", 0.8383, 0.1697, 0.97], ["Ca", 0.4631, 0.784, 0.5233], ["O", 0.6611, 0.8421, 0.5005], ["Mg", 0.0038, 0.8459, 0.9582], ["O", 0.3231, 0.182, 0.5516], ["Ca", 0.5524, 0.297, 0.5716], ["O", 0.7619, 0.4105, 0.5965], ["O", 0.655, 0.5146, 0.5493], ["O", 0.4713, 0.4304, 0.6016], ["O", 0.2289, 0.3324, 0.6446], ["O", 0.4381, 0.7382, 0.5972], ["O", 0.5273, 0.5365, 0.5001], ["Ca", 0.2849, 0.5048, 0.8258], ["Ca", 0.0936, 0.4306, 0.6656], ["Ca", 0.6661, 0.8791, 0.6204], ["O", 0.001, 0.5052, 0.9708], ["Ca", 0.327, 0.187, 0.6189], ["O", 0.9963, 0.8531, 0.5511], ["Ca", 0.4122, 0.0478, 0.6625], ["O", 0.3277, 0.6571, 0.9712], ["O", 0.9974, 0.1753, 0.5506], ["Ca", 0.1304, 0.4526, 0.5228], ["Ca", 0.4171, 0.3828, 0.5255], ["O", 0.662, 0.8272, 0.9708], ["O", 0.2402, 0.0001, 0.8079], ["Mg", 0.6653, 0.1661, 0.5125], ["O", 0.6647, 0.19, 0.5463], ["Ca", 0.265, 0.8436, 0.8264], ["Ca", 0.317, 0.8268, 0.9474], ["Ca", 0.255, 0.0527, 0.7128], ["Ca", 0.8861, 0.9588, 0.5737], ["O", 0.3322, 0.855, 0.5503], ["Ca", 0.3872, 0.7517, 0.6701], ["O", 0.3357, 0.1793, 0.5009], ["Ca", 0.4916, 0.1576, 0.9502], ["O", 0.178, 0.3164, 0.5015], ["O", 0.1697, 0.327, 0.9721], ["O", 0.1062, 0.7399, 0.5953], ["O", 0.7643, 0.0836, 0.5961], ["O", 0.8394, 0.6796, 0.9718], ["O", 0.336, 0.1606, 0.9728], ["Ca", 0.2195, 0.6348, 0.571], ["Mg", 0.6921, 0.5357, 0.613], ["Ca", 0.2102, 0.9619, 0.5733], ["Ca", 0.1622, 0.0118, 0.9057], ["Ca", 0.0574, 0.7227, 0.5238], ["O", 0.2641, 0.4342, 0.7451], ["O", 0.9839, 0.5457, 0.6849]]}, "definitions": "The barrier for holes is the channel's valence edge less the insulator's, and that for electrons is the insulator's conduction edge less the channel's. By our own rule, the glass's valence edge passes over one filled level for every 20 anions, which in oxides usually puts it 0.2 to 0.7 eV under the highest, and with nitrogen can put it further. Its conduction edge passes over up to as many empty levels that are spread over fewer than ten atoms.", "notes_on_the_results": {"why_null": "Most of this design's stacks have no gap, so charge can cross their interfaces and pin the line-up. The mean barriers are left null, as are those of each stack with no gap."}, "run_times": ["r²SCAN and HSE06 on the channel's crystal (8 atoms): 8 s on 16 vCPUs (Intel Xeon).", "melt, quench and vibrations of the glass with PET-MAD, 6 runs (114 atoms): 2,491 to 3,576 s each on 4 vCPUs (AMD EPYC).", "r²SCAN relaxation of the glass in the DFT code, 6 runs (114 atoms): 143 to 1,750 s each on 16 vCPUs (AMD EPYC, Intel Xeon).", "levels of the glass in the DFT code, once with HSE06 and twice with dielectric-dependent PBE0, 6 runs (114 atoms): 460 to 734 s each on 16 vCPUs (AMD EPYC, Intel Xeon).", "melt and quench of the insulator on the channel with PET-MAD, 10 runs (286 atoms): 1,322 to 2,205 s each on 16 vCPUs (AMD EPYC).", "r²SCAN relaxation of the stack in the DFT code, 10 runs (382 atoms): 250 to 1,157 s each on 16 vCPUs (AMD EPYC, Intel Xeon)."]}